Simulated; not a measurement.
{"property": "XPS core-level shifts at a defect", "host": "bulk hexagonal BN", "formula": "BN", "space_group": "P6_3/mmc", "defect": "a vacancy of B next to a vacancy of N", "symbol": "v_B–v_N(0)", "charge": 0, "series": ["Core-level shifts of the host's atoms around native defects in bulk hexagonal BN"], "method": "Every value is calculated by DFT, and not measured, in the plane-wave PAW program VASP 6.6.1. The cell has 168 sites, on the measured lattice (Wyckoff, Crystal Structures, volume 1, 1963), with one mean-value k-point, a cutoff of 410 eV and the PAW files B_GW and N. The start is the lowest state of this charge in an earlier search of many sites, shapes and spins, in r²SCAN and HSE06. Its relaxation is in the meta-GGA r²SCAN, as a closed shell. That state's bonds, charges and core levels are used to choose at most three atoms, within 5.5 Å of the defect. On that structure, r²SCAN, the screened hybrid HSE06 and the GGA PBEsol give each one's binding energy as the difference of two total energies (ΔSCF), without and with a whole core hole. Its electron leaves the cell, the valence electrons relax, and the atoms and the other core electrons are held. The hole has no spin, and there is no spin–orbit coupling. Such an energy holds a constant of the PAW file, so only its shift is given, from a reference in the same supercell. Our own code aligns each cell with the perfect one by its far atoms' core levels, and takes out the potential of a charged defect's images, as Kumagai and Oba's point charges (Phys. Rev. B 89, 195205) in the crystal's calculated static permittivity. Bader charges are from critic2, with the smooth valence density summed in the whole density's basins, so they can differ from all-electron ones. The warm-ups start from neutral atoms' density, which in a charged cell draws a harmless warning from VASP's mixer (BRMIX).", "definitions": "A positive shift is to a higher binding energy. It's that between two peaks of one sample, with one Fermi level, in the limit of few defects. A defect that moves the Fermi level also moves all the peaks together, which isn't counted. A charged defect's own potential is counted, with no screening by free carriers or by a nearby defect of the other sign. The initial-state part is from the Kohn–Sham core level in the ground state, and the screening part is the rest, which is negative where the electrons screen the hole better than at the reference. The final state is the one that an SCF with a closed shell reached, and there are no satellites, widths or intensities. Few atoms lie beside a dilute defect, so a shift doesn't show that its peak could be seen. A small v is a vacancy.", "lab_check": "This method missed its lab check, whose mark was a mean miss of 25%. On 36 shifts of a host's atom with one or two known bonds changed, r²SCAN's mean miss was 0.63 eV, or 56% of the measured shifts' mean size (59% in HSE06 and 52% in PBEsol). Of the 34 that were measured at 0.3 eV or more, it gave 33 the right sign and 1 almost no shift, but it gave the smaller shift of Si–H in silicon the wrong sign. All are lines of O, C, Si, Ge or As, so no metal's line was checked, and none was measured at a lone defect in a bulk crystal. They are of the same bond at a surface, at an interface or in a film, where its strain, screening and charge differ. Our shift was too large in 13 of the 14 where our defect was charged (mostly O–H), and too small in 15 of the 22 where it was neutral. On 6 shifts between two forms of a guest, mostly in heavily doped or implanted samples, r²SCAN's mean miss was 2.55 eV (89%), with every sign right. Most of that miss is from two shifts in SiO₂ between forms of opposite charge, which it made about 2.5 times too large.", "known_error": "In our tests in r²SCAN, a cell about twice as large moved 35 shifts at 16 charged defects by a mean 0.02 eV (1.5% of their mean size) and at most 0.08, and 12 shifts at 6 neutral ones by a mean 0.04 eV (6%) and at most 0.15, at a deep defect in silicon. A cutoff of 600 eV with harder PAW files for the light elements moved 20 shifts by a mean 0.01 eV (0.7%). Like atoms' core levels in the perfect cells differ by up to 0.04 eV, and mostly by under 0.01, so a shift of under 0.1 eV means little. Searching 61 defects again, with three times the random moves, found a lower state at 7 of their 183 stable charges (4%).", "notes": ["In our test on one pair of gas molecules, the frozen core of this PAW file for B made the B 1s shift 7% larger than all-electron ΔSCF's in PySCF."], "lines": [{"line": "B 1s", "atom": "B2", "which": "the B whose bonds the defect changes most, or one of several such, which is on or near a site of its own, 1.3 Å from the nearest part of the defect", "neighbours_in_r²SCAN": "2 N at 1.44 to 1.49 Å and 1 B at 1.94 Å", "Bader_charge_in_r²SCAN_e": 1.47, "against": "the line of B in the perfect crystal", "shift_eV": {"r²SCAN": -0.28, "HSE06": -0.2, "PBEsol": -0.2}, "agreement_between_methods": "The three methods agree on the sign. They span 0.08 eV, or 35% of their mean size.", "parts_in_r²SCAN_eV": {"initial_state": 0.26, "screening": -0.54}, "alignment_and_images_included_in_r²SCAN_eV": -0.12, "reference_sites_in_r²SCAN": [{"neighbours": "3 N at 1.45 Å", "Bader_charge_e": 2.22}]}, {"line": "N 1s", "atom": "N1", "which": "the N whose bonds the defect changes most, or one of several such, which is on or near a site of its own, 1.2 Å from the nearest part of the defect", "neighbours_in_r²SCAN": "2 B at 1.44 to 1.53 Å and 1 N at 1.82 Å", "Bader_charge_in_r²SCAN_e": -1.48, "against": "the line of N in the perfect crystal", "no_value": {"r²SCAN": "With the core hole, a level was partly filled."}}, {"line": "B 1s", "atom": "B5", "which": "of the B at and around the defect, the one with the largest initial-state shift, which is on or near a site of its own, 2.1 Å from the nearest part of the defect", "neighbours_in_r²SCAN": "3 N at 1.45 to 1.54 Å", "Bader_charge_in_r²SCAN_e": 2.18, "against": "the line of B in the perfect crystal", "shift_eV": {"r²SCAN": 0.85, "HSE06": 0.94, "PBEsol": 0.84}, "agreement_between_methods": "The three methods agree on the sign. They span 0.10 eV, or 11% of their mean size.", "parts_in_r²SCAN_eV": {"initial_state": 1.16, "screening": -0.31}, "alignment_and_images_included_in_r²SCAN_eV": -0.12, "reference_sites_in_r²SCAN": [{"neighbours": "3 N at 1.45 Å", "Bader_charge_e": 2.22}]}], "structure_in_r²SCAN": {"shape": "A 3-fold site of N is empty. A 3-fold site of B is empty. The two empty sites are 1.45 Å apart. Of the host's other atoms, these have drawn together: B–B from 2.50 to 1.94 Å.", "largest_force_eV_per_Å": 0.03, "triplet_above_the_closed_shell_at_this_structure_and_k_point_eV": 2.03, "nearest_and_most_shifted_atoms": {"columns": "atom, x, y and z (Å from the defect's middle), Bader charge (e), and initial-state shift (eV; B 1s and N 1s) from its own site in the perfect crystal, or for one of the defect's own atoms from its reference", "rows": ["N1 1.792 0.029 0.000 -1.48 +1.83", "B2 -1.807 0.069 0.000 +1.47 +0.26", "N3 0.893 1.612 0.000 -1.49 +1.77", "B4 -0.849 -1.621 0.000 +1.48 +0.17", "B5 1.685 -1.500 0.000 +2.18 +1.16", "B6 -0.467 2.260 0.000 +2.18 +1.08", "N7 0.468 -2.294 0.000 -2.20 +0.51", "N8 -1.740 1.562 -0.001 -2.20 +0.52", "B9 3.142 0.530 0.000 +2.21 -0.26", "N10 -3.155 -0.444 0.000 -2.23 -0.20", "N11 -1.955 -2.548 0.000 -2.23 -0.23", "B12 1.989 2.549 0.000 +2.21 -0.21", "B13 -3.216 -1.877 0.000 +2.23 -0.41", "N14 3.256 1.938 0.000 -2.23 -0.43", "B15 -0.624 -0.361 3.336 +2.22 -0.07", "B16 -0.624 -0.361 -3.336 +2.22 -0.07", "B17 -3.015 2.387 -0.001 +2.20 +0.55", "B18 0.545 -3.824 0.000 +2.20 +0.59"]}, "primitive_cell_Å": ["2.5040 0.0000 0.0000", "-1.2520 2.1685 0.0000", "0.0000 0.0000 6.6610"], "supercell_matrix": [[-2, 3, -1], [-2, 3, 1], [5, 3, -1]], "nearest_image_Å": 12.8}, "run_times": ["r²SCAN relaxation in VASP, with core levels and a triplet's single point (166 atoms): 463 s on 16 vCPUs (AMD EPYC).", "r²SCAN relaxation of the perfect cell in VASP, with core levels (168 atoms): 107 s on 16 vCPUs (AMD EPYC).", "r²SCAN single point in VASP, and its Bader charges in critic2, 2 runs (166 to 168 atoms): 143 to 213 s each on 16 vCPUs (AMD EPYC).", "r²SCAN single points without a core hole and with each, in VASP, from a semilocal warm-up, 3 runs (166 to 168 atoms): 460 to 512 s each on 16 vCPUs (AMD EPYC, Intel Xeon).", "HSE06 single point without a core hole, in VASP, from a semilocal warm-up, 2 runs (166 to 168 atoms): 377 to 569 s each on 16 vCPUs (AMD EPYC, Intel Xeon).", "HSE06 single point with a core hole, in VASP, from a semilocal warm-up, 3 runs (166 to 168 atoms): 361 to 411 s each on 16 vCPUs (AMD EPYC).", "PBEsol single points without a core hole and with each, in VASP, from a semilocal warm-up, 2 runs (166 to 168 atoms): 140 to 608 s each on 16 vCPUs (AMD EPYC).", "PBEsol single point without a core hole, in VASP, from a semilocal warm-up (168 atoms): 57 s on 16 vCPUs (AMD EPYC)."]}